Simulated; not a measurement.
{"fragment": "SiH3I", "formula": "SiH3I", "face": "C54-TiSi₂(131)", "about": "Part of a network of reactions for the thermal atomic layer deposition of TiSi2 on itself. The slab was cut from the crystal at rev-vdW-DF2's lattice (a = 4.805, b = 8.267, c = 8.541 Å), and is 7.5 Å thick, with its lowest 50% of atoms held and Si and Ti outermost. In rev-vdW-DF2 its surface energy is 10% above that of the lowest face that was tried, (111), at chemical potentials midway between those of the film's equilibria with its two neighbouring solids. In rev-vdW-DF2's tests of this slab with Cl, CO and an adatom, a finer k-mesh than the energies' moved an energy of adsorption by up to 0.01 eV (0.8%), a wider cell (where the site was the same) by 0.008 eV (0.5%), and more held layers by 0.01 eV (0.7%), where the percentages are of those energies' mean size. By rev-vdW-DF2's static energies this ending would take up more Si even at the film's Si-poor limit, so a lone fragment here binds to a face that would probably be partly covered. The film is taken to be this form of the crystal, though it may grow in another, or be amorphous.", "method": "Plane-wave PAW DFT. rev-vdW-DF2 made the structures and vibrations, from starts that learned potentials proposed, and r²SCAN+rVV10, optB88-vdW and RPBE are single points on those structures. optB88-vdW is close kin to rev-vdW-DF2, so their agreement shows little, and RPBE has no dispersion, so it binds large fragments too weakly. A star marks what is adsorbed. Each fragment is alone in its cell on a clean face, where a film that grows is crowded and rough. Energies are electronic, with no zero-point energy unless they say so. The slab is Ti24Si48, with its lowest 36 atoms held, in a cell of 1.11 nm² by 25 Å, with a dipole correction. Its k-mesh is 2×2 shifted for structures and 3×3 shifted for energies, which are extrapolated from a Gaussian smearing of 0.2 eV. Each energy had a search for lower electronic states. rev-vdW-DF2's also tested for a magnet, and the other methods have spin only where it found one. Free molecules and solids were relaxed in rev-vdW-DF2 too, in cells and meshes of their own, and each method has one cutoff for them and the slab. Atoms count as bonded within 1.22 times the sum of their covalent radii plus 0.1 Å, and hollows of different stacking aren't told apart. Wavenumbers are with the slab held still, so by the reduced mass the stretch of a bond to one of its atoms is too low, by up to about half where that atom is much the lighter.", "search": "The learned potential PET-MAD relaxed 40 starts, which were made by bringing the free molecule down onto the face, and as that could put its centre on the slab, 24 more that were docked. It then tried 16 changes to the lowest. Another learned potential relaxed 96 more starts. DFT relaxed 5 of the proposed structures.", "known_errors": ["Against 9 binding energies of H, O and small molecules on Ru, Rh and Ir, derived from measurements, the mean absolute error was 0.33 eV (29% of the mean size) in rev-vdW-DF2, 0.49 (43%) in r²SCAN+rVV10, 0.33 (29%) in optB88-vdW and 0.29 (25%) in RPBE. In rev-vdW-DF2, all of them were too strong. RPBE's error is mostly that of NH₃ and two alkanes, which it binds too weakly or not at all. In rev-vdW-DF2, 7 differences between them of over 0.2 eV (0.61 on average) were 25% off, and 100% had the right sign. So rev-vdW-DF2 missed our pass mark (0.2 eV and 25%, with differences under 50% off and 85% right in sign). Trends between faces are barely tested. No measured case had a halogen, a precursor or a large ligand, or was on Mo or a compound.", "A random 75 early fragments were searched again, about three times as hard and from another seed. In rev-vdW-DF2 that found a state over 0.1 eV lower (3% of a mean formation energy) in 6 of them, by at most 0.8 eV. The larger ones among them had had about 50 to 65 starts on PET-MAD, where later ones have 112."], "first_starts_that_became_something_else_on_PET-MAD": {"SiH3* + I*": 21, "SiH2* + H* + I*": 8}, "adsorption_energy_eV": {"reaction": "SiH3I(g) → SiH3I*", "rev-vdW-DF2": -1.76, "r²SCAN+rVV10": -1.78, "optB88-vdW": -1.7, "RPBE": -0.79, "range": "0.99 eV, 66% of their mean size (0.08 eV without RPBE)", "signs": "agree"}, "formation_energy_eV": {"reaction": "SiH4(g) + HI(g) → SiH3I* + H2(g)", "rev-vdW-DF2": -2.41, "r²SCAN+rVV10": -2.47, "optB88-vdW": -2.37, "RPBE": -1.41, "range": "1.06 eV, 49% of their mean size (0.10 eV without RPBE)", "signs": "agree"}, "desorption": {"about": "Whole, by detailed balance with an ideal gas, assuming that every collision sticks with no barrier, on 15 sites a nm². It may react sooner. The adsorbate's atoms vibrate harmonically on a rigid slab, with imaginary modes and those under 50 cm⁻¹ raised to that, which understates the entropy of what is loosely bound.", "°C": [200, 300, 400], "rev-vdW-DF2_zero_point_change_on_adsorbing_eV": -0.0, "free_energy_of_adsorption_at_10_Pa_eV": {"rev-vdW-DF2": [-0.52, -0.26, -0.01], "r²SCAN+rVV10": [-0.53, -0.28, -0.03], "optB88-vdW": [-0.46, -0.2, 0.05], "RPBE": [0.45, 0.7, 0.95]}, "log10_rate_constant_per_s": {"rev-vdW-DF2": [-1.7, 1.4, 3.6], "r²SCAN+rVV10": [-1.9, 1.3, 3.5], "optB88-vdW": [-1.0, 2.0, 4.1], "RPBE": [8.6, 9.9, 10.9], "range": [10.5, 8.6, 7.4], "range_without_RPBE": [0.9, 0.7, 0.6]}}, "in_rev-vdW-DF2": {"bonded": "Si to 2 Ti; H to 1 Ti; I to 1 Ti", "bonds_to_the_slab_Å": {"Si1–Ti(s)": [2.57, 2.92], "H3–Ti(s)": [1.85], "I5–Ti(s)": [2.7]}, "own_bonds_Å": {"Si1–H2": 1.49, "Si1–H3": 1.66, "Si1–H4": 1.5, "Si1–I5": 2.93}, "bader_charge_e": -0.75, "bader_charges_e": {"Si1": 1.59, "H2": -0.65, "H3": -0.6, "H4": -0.65, "I5": -0.44}, "work_function_eV": {"clean": 4.38, "with_it": 4.67}, "d_band_centre_of_the_bonded_atoms_when_clean_eV": 1.09, "largest_move_of_a_slab_atom_Å": 0.21, "wavenumbers_cm-1": "27 40 91 113 178 262 426 475 686 711 908 1228 1370 2072 2130", "poses_and_their_eV_above_it_on_the_structures_mesh": [["Si to 2 Ti; H to 1 Ti; I to 1 Ti", 0.0], ["Si to 2 Ti; H to 1 Ti (×2)", 0.41]], "structure_Å": "Si1 0.00 0.00 1.91; H2 1.13 0.16 2.87; H3 0.55 -1.39 1.19; H4 -1.18 -0.49 2.70; I5 -0.64 2.75 2.69; Ti(s) 0.30 -0.74 -0.53; Ti(s) -0.59 2.18 0.05"}, "doubts": ["Some of these results are doubtful; see the notes after them."], "notes_on_the_results": {"doubts": ["In DFT 2 of its 5 starts didn't stay whole, and the lowest of those became SiH3* + I*, so this minimum may be a high and short-lived one, whose energy is no guide to how strongly the face binds it."]}, "run_times": ["a search for a fragment's poses with the learned potential PET-MAD (77 atoms): 254 s on 16 vCPUs (AMD EPYC).", "relaxations with a learned potential, and not DFT (77 atoms): 18 s on one shared H100.", "rev-vdW-DF2 relaxation of a slab, 6 runs (72 to 77 atoms): 31 to 302 s each on 16 vCPUs (AMD EPYC, Intel Xeon).", "rev-vdW-DF2 single point on a slab, with a search for lower electronic states, 3 runs (72 to 77 atoms): 14 to 371 s each on 16 vCPUs (AMD EPYC, Intel Xeon).", "r²SCAN+rVV10 single point on a slab, with a search for lower electronic states, 2 runs (72 to 77 atoms): 104 to 159 s each on 16 vCPUs (AMD EPYC).", "optB88-vdW single point on a slab, with a search for lower electronic states, 2 runs (72 to 77 atoms): 31 to 53 s each on 16 vCPUs (AMD EPYC, Intel Xeon).", "RPBE single point on a slab, with a search for lower electronic states, 2 runs (72 to 77 atoms): 29 to 40 s each on 16 vCPUs (AMD EPYC, Intel Xeon).", "rev-vdW-DF2 force constants of an adsorbate by finite differences in the DFT code (77 atoms): 255 s on 16 vCPUs (AMD EPYC)."]}